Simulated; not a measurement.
{"formula": "Sr2PtHfO6", "space_group": "P2_1/c", "property": "electric field gradients and quadrupole couplings", "method": {"name": "r²SCAN", "program": "dft", "known_error": "In our tests on 74 crystals, 83 quadrupole couplings of various elements lay typically 10% from the measured ones, and within 25% four times in five, though small ones can be far off."}, "notes": ["The gradients are for atoms at rest. Vzz is the tensor's principal value of largest size. A coupling is the size of eQVzz/h, for the isotope's tabulated quadrupole moment Q (Stone, IAEA, INDC(NDS)-0833, 2021). A site's number counts its element's sites in the structure's order.", "Spin–orbit coupling is left out, which can move the gradients at and beside Pt and Hf. In our tests it moved some heavy elements' by next to nothing, and Bi's in Bi₂Se₃ by over half.", "The remaining notes are on the crystal's structure and ground state.", "In our tests on compounds of Rh, Ir, Pd, Pt or Au with oxygen or a halogen, the gap in r²SCAN was typically 30 to 50% narrower than HSE06's, which may itself be too wide."], "caution": "Some of these results are doubtful; see the notes after them.", "structure": {"cell": {"a": 5.694, "b": 5.668, "c": 9.832, "beta": 125.3}, "sites": [["Sr", "4e", 0.2453, 0.0197, 0.749], ["Pt", "2a", 0, 0, 0], ["Hf", "2d", 0.5, 0, 0.5], ["O", "4e", 0.1914, 0.2265, 0.4705], ["O", "4e", 0.2428, 0.7209, 0.4697], ["O", "4e", 0.3043, 0.007, 0.2471]], "relaxed_in": "r²SCAN", "starting_structure": "a guess, made by putting other elements into another crystal's structure, and relaxing or resizing it with learned potentials"}, "values": {"sites": {"Sr": {"Vzz_1e21_V_per_m2": -3.85, "asymmetry": 0.68, "isotope": "87Sr", "quadrupole_coupling_size_MHz": 28.4, "highest_NQR_line_MHz": 4.54}, "Pt": {"Vzz_1e21_V_per_m2": null}, "Hf": {"Vzz_1e21_V_per_m2": 1.28, "asymmetry": 0.68, "isotope": "177Hf", "quadrupole_coupling_size_MHz": 104, "highest_NQR_line_MHz": 21.3}, "O1": {"Vzz_1e21_V_per_m2": 10.9, "asymmetry": 0.09, "Vzz_axis": "towards a neighbouring Pt", "isotope": "17O", "quadrupole_coupling_size_MHz": 6.77, "highest_NQR_line_MHz": 2.03}, "O2": {"Vzz_1e21_V_per_m2": 11.0, "asymmetry": 0.09, "Vzz_axis": "towards a neighbouring Pt", "isotope": "17O", "quadrupole_coupling_size_MHz": 6.8, "highest_NQR_line_MHz": 2.04}, "O3": {"Vzz_1e21_V_per_m2": 11.0, "asymmetry": 0.08, "Vzz_axis": "towards a neighbouring Pt", "isotope": "17O", "quadrupole_coupling_size_MHz": 6.8, "highest_NQR_line_MHz": 2.04}}}, "ground_state": {"method": "r²SCAN", "program": "dft", "energy_above_hull_meV_per_atom": 0, "magnetic_order": "none"}, "notes_on_the_results": {"notes": ["In 10²¹ V/m², Vzz comes out as +0.5 (asymmetry 0.97) at Pt. That isn't given as a value, since it's what is left of large parts that cancel, on which our codes have disagreed.", "By Löwdin's projections, O1's p orbital along the axis of Vzz holds 1.49 electrons, and the two across it 1.75 each on average; O2's p orbital along the axis of Vzz holds 1.49 electrons, and the two across it 1.75 each on average; O3's p orbital along the axis of Vzz holds 1.49 electrons, and the two across it 1.75 each on average. These counts move charge from anions to cations, so they compare only between sites with like neighbours, and to about 0.03 electron. In our tests such counts followed large changes of a gradient, but not always those of about 10%.", "Where the asymmetry is near 1, Vzz's sign and axis say little."]}, "run_times": {"this_property": ["r²SCAN single point with electric field gradients (20 atoms, 150 k-points): 10 s on 16 vCPUs (AMD EPYC).", "r²SCAN single point (20 atoms, 150 k-points): 15 s on 16 vCPUs (AMD EPYC).", "Together these used 6.7 vCPU-minutes."]}}